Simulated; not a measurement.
{"formula": "Y(SeO3)F", "space_group": "P2_1/m", "property": "point defect", "of": {"defect": "F on O's site", "site": ["O", "2e", 0.0777, 0.25, 0.4796]}, "method": {"name": "HSE06 supercell at one k-point, with the atoms held where r²SCAN left them after a search in PBEsol, and corrected for its size", "program": "VASP 6.6.1, with our DFT code for the band gap and the permittivities, and pydefect 0.10.1 for the correction", "known_error": "This sort of defect wasn't checked systematically, but donors' levels deeper than 0.1 eV were 0.3 eV from measured ones on average, and anion vacancies' 0.5 eV."}, "notes": ["Charges from +1 to −1 were calculated, in a supercell of 48 atoms whose images lie 9.6 Å apart. There, at one mean-value k-point, away from Γ, VASP relaxed twelve defect structures with PBEsol, and then, with r²SCAN, the best at each charge that the defect held. A relaxation stops, often at its first step in the second functional, once it is predicted to gain under 4 meV more in the first or 8 meV in the second, and that gain is counted. One that runs out of steps may have up to 50 meV left. The size correction (after Kumagai and Oba) uses a static permittivity of 4.9 to 10.1 by axis. Of two sites it is on the one that is lowest at a charge of +1, by 0.13 eV in PBEsol. Its other charges were started only there, and on another site its levels may differ.", "Only the nearest neighbours are listed, so longer bonds may be left out.", "The remaining notes are on the crystal's structure and ground state.", "A real form can lie above another if it is made at high pressure or temperature. DFT can also misrank two forms, as r²SCAN puts rutile above anatase, and hcp Co above bcc.", "The gap in r²SCAN is typically 20 to 30% too narrow, by our tests."], "caution": "Some of these results are doubtful; see the notes after them.", "structure": {"cell": {"a": 4.387, "b": 7.013, "c": 6.562, "beta": 95.62}, "sites": [["Y", "2e", 0.0397, 0.25, 0.1326], ["Se", "2e", 0.8175, 0.25, 0.6486], ["O", "2e", 0.0777, 0.25, 0.4796], ["O", "4f", 0.0564, 0.574, 0.1806], ["F", "2e", 0.5392, 0.25, 0.1412]], "relaxed_in": "r²SCAN", "starting_structure": "a calculated one from the Materials Project"}, "values": {"host_band_gap_eV": 5.5, "stable_charges": [1, 0, -1], "transition_levels": [{"charges": "+1/0", "above_valence_band_eV": 2.32, "below_conduction_band_eV": 3.18}, {"charges": "0/-1", "above_valence_band_eV": 3.31, "below_conduction_band_eV": 2.19}]}, "ground_state": {"method": "r²SCAN", "program": "our DFT code", "energy_above_hull_meV_per_atom": 11, "magnetic_order": "none"}, "notes_on_the_results": {"notes": ["VASP then ran HSE06 on three of the defect's structures and on the perfect cell, with the atoms held. Those are the states that were stable in r²SCAN or might become so, and the hybrid hasn't tested any other charge. The valence-band top is the perfect cell's highest level, moved by r²SCAN's step from its k-point to the true top, and the gap of 5.5 eV is HSE06's by our DFT code.", "As the Fermi level rises through the gap, the defect's charge goes from +1 to 0, then −1. (+1/0) lies 2.32 eV above the valence-band top and 3.18 eV below the conduction-band bottom. (0/−1) lies 3.31 eV above the valence-band top and 2.19 eV below the conduction-band bottom.", "Counting from the valence-band top, the study from r²SCAN's energies, in the same gap, has (+1/0) at 2.24 eV; (0/−1) at 3.25 eV.", "At a charge of +1, it has 1 Se at 1.88 Å and 1 Y at 2.37 Å, where O had 1 Se at 1.67 Å and 1 Y at 2.27 Å. At a charge of 0, with one unpaired electron and 63% of the atoms' spin on one Se, it has 1 Y at 2.10 Å and 1 Se at 2.55 Å, where O had 1 Se at 1.67 Å and 1 Y at 2.27 Å, and lies 0.4 Å off the site. At a charge of −1, it has 1 Y at 2.08 Å, where O had 1 Se at 1.67 Å and 1 Y at 2.27 Å (of which 1 Se is now 3.29 Å away), and lies 1.2 Å off the site.", "HSE06 often makes so wide a gap too narrow, by a few tenths of an eV or, in the widest, by over 2 eV, so levels may lie further from one edge or both than is given, and one just inside the true gap may be missed.", "The remaining notes are on the crystal's structure and ground state.", "Another structure of this formula, one from the Materials Project in space group P2_1/c, lies 7 meV per atom below the crystal."]}, "run_times": {"this_property": ["Our DFT code, r²SCAN single point (12 atoms, 48 k-points): 6 s on 4 vCPUs (Intel Xeon 6975P-C).", "Our DFT code, HSE06 single point with band energies (12 atoms, 24 k-points, bands at 3 k-points): 42 s on 16 vCPUs (Intel Xeon).", "Our DFT code, r²SCAN single point with band energies (12 atoms, 84 k-points, bands at 4 k-points): 10 s on 4 vCPUs (Intel Xeon 6975P-C).", "Our DFT code, r²SCAN DFPT Γ-point phonons, permittivity and Born charges with their ground state (12 atoms, 48 k-points, further k-points of its own for the field's response): 40 s on 4 vCPUs (AMD EPYC 9R45).", "pydefect, finite-size charge corrections, 13 runs: 2 to 3 s each on 4 vCPUs, summing to 29 s.", "Its runs, timed or not, include those on the perfect crystal, and the semilocal search for the defect's structures."]}}